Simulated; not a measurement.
{"formula": "YbTaH7", "space_group": "P2_1/m", "property": "band gap", "method": {"name": "HSE06, without phonons or spin–orbit coupling, but for the values that name the coupling", "program": "dft", "known_error": "In our tests on two compounds of divalent ytterbium, HSE06's gap without spin–orbit coupling was 0.3 and 0.85 eV narrower than the measured one."}, "notes": ["HSE06's band edges were sought on its k-mesh, at points where the ground state's bands lie at or near their edges, and where its own levels pointed to a narrower gap. So a place that symmetry doesn't fix is usually taken from those bands, and is only rough.", "The change that spin–orbit coupling makes to the gap is from HSE06 made self-consistent with it.", "HSE06 puts ytterbium's filled 4f levels too high, so a gap that starts from them is too narrow, and far too narrow with the coupling.", "Coordinates of k are in the reciprocal axes of the conventional cell.", "The remaining notes are on the crystal's structure and ground state.", "r²SCAN binds trivalent Yb too weakly, by about 0.6 eV for each Yb atom beyond its usual error, and divalent YbCl₂ by 0.4, in our tests against measurement."], "caution": "The crystal's structure or ground state is in some doubt; see the notes after the results.", "structure": {"cell": {"a": 5.292, "b": 5.397, "c": 6.07, "beta": 111.01}, "sites": [["Yb", "2e", 0.0966, 0.25, 0.3006], ["Ta", "2e", 0.3691, 0.25, 0.8834], ["H", "2e", 0.0385, 0.25, 0.9059], ["H", "2e", 0.4631, 0.25, 0.2034], ["H", "2e", 0.5018, 0.25, 0.636], ["H", "4f", 0.1492, 0.0608, 0.6429], ["H", "4f", 0.299, 0.5537, 0.9929]], "relaxed_in": "r²SCAN", "starting_structure": "a guess, made by putting other elements into another crystal's structure, and relaxing or resizing it with learned potentials"}, "values": {"band_gap_eV": 1.15, "gap_type": "indirect, but nearly direct", "valence_top_at": "near k = (0.27, 0.42, −0.29)", "conduction_bottom_at": "Γ", "least_direct_gap_eV": 1.16, "least_direct_gap_at": "Γ", "band_gap_with_spin_orbit_eV": 0.62, "gap_type_with_spin_orbit": "direct, or nearly so", "least_direct_gap_with_spin_orbit_eV": 0.62}, "ground_state": {"method": "r²SCAN", "program": "dft", "energy_above_hull_meV_per_atom": 0, "band_gap_eV": 0.0, "band_gap_with_spin_orbit_eV": 0.0, "magnetic_order": "none"}, "notes_on_the_results": {"notes": ["The structure was relaxed as a metal's, since r²SCAN leaves it no gap.", "The remaining notes are on the crystal's structure and ground state.", "r²SCAN puts ytterbium's filled 4f states too high, which often closes a gap. In that functional the crystal's electrons nearly fill whole bands, so the real one may well be a semiconductor.", "Spin–orbit coupling takes the ground state's density of states at the Fermi level from 0.18 to 0.53 per eV per atom. So large a change may come from a sharp peak, and is then unreliable."]}, "run_times": {"this_property": ["HSE06 single point with band energies, 2 runs (18 atoms, bands at 6 k-points): 75 s (80 k-points) and 2.3 min (96 k-points) on 16 vCPUs (AMD EPYC).", "HSE06+SOC single point with band energies, 2 runs (18 atoms, 80 k-points): 8.1 min (bands at 2 k-points) and 11 min (bands at 5 k-points) on 16 vCPUs (AMD EPYC).", "Together these used 5.9 vCPU-hours."]}}